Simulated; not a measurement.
{"property": "binding of a point defect to a dislocation", "host": "GaAs", "host_structure": "zinc-blende", "dislocation": "Lomer edge dislocation", "burgers_vector": "1/2⟨110⟩, 4.01 Å long", "line": "⟨110⟩", "glide_plane": "{001}", "core": "As core", "form": "5/7 ring (rings as seen along the line)", "defect": "Bi in place of As", "series": ["Substitutes for As, and its vacancy, at the Lomer edge dislocation (As core) in GaAs, by defect", "Bi in place of As at the dislocations of GaAs, by dislocation"], "definition": "The defect's energy in the perfect crystal less that at its best place found at the core, each over the same cell without it, so that a positive value means attraction. The defect is defined by the atoms added and removed, and may take any shape. The main value has the Fermi level 47% of the way up each method's own gap, which is about as near to the middle as the clean cores stay neutral in HSE06, and on each side the charge that HSE06 makes stable there, among those found. The cores' own bands keep their filling.", "cell": "A periodic cell of 560 atoms, 16.0 Å long along the line, has two straight dislocations of opposite sign. Each lies 20 Å from the nearest other, and the cell was strained to cancel its mean stress, except along the line. The two cores are chemically unlike, and can carry opposite charges, which shifts each one's electrostatic potential. One dislocation takes the defect.", "method": "Plane-wave PAW DFT in our DFT code, at 0 K, with no vibrations or spin–orbit coupling. Every run has a cutoff of 330 eV (the middle of its fade, and below the program's default for many elements), with our DFT code's larger frozen core for As, and Gaussian smearing of 0.01 eV. r²SCAN relaxed the structures, at its own lattice. The values in HSE06 and a dielectric-dependent r²SCAN hybrid (8.6% exact exchange, which is 1/ε∞ in r²SCAN) are single points on those. Each supercell's energy follows our DFT code's search for lower electronic states, magnetic ones included. The reference is a perfect supercell of 576 atoms with the same length along the line. Forces are under 0.02 eV/Å, at the k-point (¼, ¼, ¼). Charged cells have Kumagai and Oba's correction, with r²SCAN's static permittivity (a mean of 13.7), and the two cells are aligned by the potential at the atoms farthest from the cores. A charge counts only where our own test finds its carriers bound to the defect, and not spread through the cell or along a core. A carrier that only a hybrid's own relaxation would trap is missed.", "search": "At the core the learned potential PET-MAD made 56 relaxations, from unlike sites and from random leaps. At each charge of the main search another learned potential relaxed 36 starts. DFT relaxed 12 structures: the lowest of those and some sites picked for their strain or bonding, and at other charges its own lowest and some with a bond opened. The perfect crystal was searched likewise, with 3 in DFT.", "known_errors": "This kind of calculation missed its small check against measurements. In Si, r²SCAN binds neutral O 44% and neutral B 90% more strongly than measured, and neutral Au 53% more weakly, though measurements average over sites. A weaker check of sites, mostly against images of nitride alloys, passed with 9 of 10: in eight cases in GaN, AlN and diamond (four from one experiment) r²SCAN puts the solute on the observed side of the core, as its size alone would, and in GaN it picks the dislocation that gathers more Al, but not the one that gathers more Mg. Binding energies in other hosts, and the charge levels, are unchecked. In 15 repeats, a cell with 1.8 times the atoms changed r²SCAN's binding by 0.025 eV (3%) on average, and by up to 0.08 eV (20%) for a charged dopant in GaAs. In 5, a longer line changed it by 0.016 eV (1%) on average. In 29 random cases, two searches from different seeds, one twice as wide and neither with exchanges of atoms, gave main values within 0.05 eV in 25. For a vacancy and an interstitial in SiC they differed by 0.6 and 0.7 eV (19 and 66%). In 6 cases the energy at some charge differed by over 0.1 eV, so the other charges and the levels are less sure. On 67 bindings in 14 semiconductors, r²SCAN in VASP differed by 0.024 eV (2%) on average, and at most by 0.18 eV (43%), for Cu in InP. That leaves out five in which VASP ended in another spin state, and those in which it gave no value. In 58 tests of r²SCAN, PBEsol and RPBE on small cells, these settings gave forces within 0.5% of those at 600 eV with the default cores.", "doubts": ["Some of these results are doubtful; see the notes after them."], "charge": {"at_the_core": 0, "in_the_perfect_crystal": 0}, "binding_energy_eV": {"r²SCAN": 0.6, "HSE06": 0.58, "dielectric-dependent r²SCAN hybrid": 0.6}, "agreement": "All find attraction. They span 0.02 eV, or 3% of their mean size.", "by_charge": {"+2": {"r²SCAN at the core": "leaves holes in a band", "r²SCAN in the perfect crystal": "leaves holes in a band"}, "0": {"r²SCAN at the core": "4 Ga at 2.69–2.75 Å, 0.0 μB", "r²SCAN in the perfect crystal": "4 Ga at 2.64 Å, 0.0 μB", "binding_eV": {"r²SCAN": 0.6, "HSE06": 0.58}}, "−2": {"r²SCAN at the core": "leaves electrons in a band", "r²SCAN in the perfect crystal": "leaves electrons in a band"}}, "charge_levels": {"about": "Transitions between the charges that count, in eV above the perfect crystal's valence edge, so with no shallow, hydrogen-like ones. HSE06 has only the charges that r²SCAN makes stable in or near its gap, at the core or in the crystal. The core's are given only within the window in which the clean core stays neutral, as judged by the clean array's bands and by opening a bond to trap two carriers.", "r²SCAN": {"crystal's_gap": 0.96, "in_the_perfect_crystal": "none found", "window": [0.24, 0.37], "at_the_core": "none found", "binding_eV_with_the_Fermi_level_at_the_window's_ends": [0.6, 0.6]}, "HSE06": {"crystal's_gap": 1.36, "in_the_perfect_crystal": "none found", "window": [0.28, 0.69], "at_the_core": "none found", "binding_eV_with_the_Fermi_level_at_the_window's_ends": [0.58, 0.58]}}, "by_place": {"about": "r²SCAN's binding at each unlike place that it relaxed, with the charge 0 there and in the perfect crystal. ", "columns": ["x from the core's middle (Å)", "y", "the clean site's volume (% over the crystal's)", "nearest atoms", "binding (eV)"], "rows": [[0.0, -4.8, 9.0, "4 Ga at 2.69–2.75 Å", 0.6], [2.2, -2.0, 11.9, "4 Ga at 2.68–2.81 Å", 0.55], [-4.8, 0.9, 3.1, "4 Ga at 2.63–2.80 Å", 0.34], [1.3, 1.4, 4.2, "3 Ga + 1 As at 2.63–2.71 Å", 0.22], [-10.0, -7.8, -0.1, "4 Ga at 2.62–2.66 Å", 0.0, "between the dislocations"], [0.0, 4.4, -10.4, "4 Ga at 2.56–2.58 Å", -0.84]]}, "structures_in_r²SCAN": {"about": "Of the main states. Atoms are given in Å from the guest, with z along the line, and at the core y normal to {001}. The crystal's nearest neighbours are 2.45 Å apart. A Löwdin charge depends on its basis, and suits only a comparison of the two places.", "clean_core": {"period_ang": 4.01, "in_8.02_ang_of_line": {"rings_of_3_4_5_or_7_atoms": {"5": 4, "7": 4}, "atoms_without_their_four_usual_neighbours": {"As bonded to 1 As and 3 Ga": 4}}, "shortest_and_longest_bonds_ang": {"Ga–As": [2.36, 2.66], "As–As": [2.49, 2.49]}, "least_and_greatest_bond_angle_deg": [93, 127]}, "at_the_core": {"ang_from_the_core's_middle": 4.8, "side": "away from the extra half-plane (stretched)", "clean_site's_Voronoi_volume_percent_over_the_crystal's": 9.0, "clean_site's_neighbours": {"Ga": 4}, "electron's_potential_energy_at_the_clean_site_over_the_far_atoms'_eV": -0.5, "nearest_atoms": "4 Ga at 2.69–2.75 Å", "ang_off_its_site": 0.01, "host_atoms_that_moved_over_0.3_bonds": 0, "Lowdin_charge_e": 0.21, "moment_added_to_the_cell_muB": 0.0, "atoms": ["Bi 0.00 0.00 0.00", "Ga 0.00 1.64 2.14", "Ga 0.00 1.64 -2.14", "Ga 2.21 -1.63 0.00", "Ga -2.21 -1.63 0.00", "As 0.00 0.02 -4.04", "As 0.00 0.02 4.04", "As -2.04 -3.05 -2.03", "As 2.04 -3.05 -2.03", "As 2.04 -3.05 2.03", "As -2.04 -3.05 2.03", "As -2.33 2.88 -2.03", "As -2.33 2.87 2.03", "As 2.33 2.88 2.03", "As 2.33 2.88 -2.03", "As -4.23 -0.12 0.00", "As 4.23 -0.12 0.00"]}, "in_the_perfect_crystal": {"nearest_atoms": "4 Ga at 2.64 Å", "ang_off_its_site": 0.0, "host_atoms_that_moved_over_0.3_bonds": 0, "Lowdin_charge_e": 0.2, "moment_added_to_the_cell_muB": 0.0, "relaxation_volume_from_the_cell's_pressure_ang3": 15.7, "atoms": ["Bi 0.00 0.00 0.00", "Ga -1.25 0.88 2.15", "Ga -1.25 0.88 -2.15", "Ga 0.00 -2.64 0.00", "Ga 2.49 0.88 0.00", "As 0.00 0.00 4.05", "As 0.00 0.00 -4.05", "As 3.52 0.00 2.03", "As 1.17 -3.32 2.03", "As 3.52 0.00 -2.03", "As 1.17 -3.32 -2.03", "As 2.35 3.32 0.00", "As -2.35 -3.32 0.00", "As -3.52 0.00 -2.03", "As -1.18 3.32 -2.03", "As -1.18 3.32 2.03", "As -3.52 0.00 2.03"]}}, "notes_on_the_results": {"doubts": ["In r²SCAN the clean cell would itself take up charge at that Fermi level, so the neutral line isn't the true reference there.", "So whatever happens over about 5 Å from a core may owe more to the cell than to a lone dislocation."]}, "run_times": ["r²SCAN relaxation of the host alone in the dipole's cell, with a search for lower electronic states, in our DFT code (560 atoms): 49 s on one H200.", "a search of a defect's sites and shapes, with the learned potential PET-MAD, 2 runs (560 to 576 atoms): 198 to 229 s each on 16 vCPUs (AMD EPYC, Intel Xeon).", "r²SCAN relaxation of the defect in the dipole's cell, with a search for lower electronic states, in our DFT code, 12 runs (560 atoms): 44 to 68 s each on one H100.", "relaxations with a learned potential, and not DFT, 6 runs (560 to 576 atoms): 4 to 7 s each on one shared H100.", "HSE06 single point of the defect in the dipole's cell, with a search for lower electronic states, in our DFT code (560 atoms): 92 s on one H100.", "HSE06 single point of the host alone in the dipole's cell, with a search for lower electronic states, in our DFT code (560 atoms): 83 s on one H200.", "r²SCAN relaxation of carriers that the clean core traps, in the dipole's cell, with a search for lower electronic states, in our DFT code (560 atoms): 52 s on one H100.", "r²SCAN relaxation of carriers that the clean core traps, in the dipole's cell, with a search for lower electronic states, in our DFT code (560 atoms): 59 s on one H200.", "dielectric-dependent r²SCAN hybrid single point of the defect in the dipole's cell, with a search for lower electronic states, in our DFT code (560 atoms): 129 s on one H100.", "dielectric-dependent r²SCAN hybrid single point of the host alone in the dipole's cell, with a search for lower electronic states, in our DFT code (560 atoms): 116 s on one H200.", "r²SCAN relaxation of the host alone in the perfect supercell, with a search for lower electronic states, in our DFT code (576 atoms): 41 s on one H100.", "r²SCAN relaxation of the defect in the perfect supercell, with a search for lower electronic states, in our DFT code, 3 runs (576 atoms): 45 to 57 s each on one H200.", "HSE06 single point of the defect in the perfect supercell, with a search for lower electronic states, in our DFT code (576 atoms): 88 s on one H200.", "HSE06 single point of the host alone in the perfect supercell, with a search for lower electronic states, in our DFT code (576 atoms): 87 s on one H200.", "dielectric-dependent r²SCAN hybrid single point of the defect in the perfect supercell, with a search for lower electronic states, in our DFT code (576 atoms): 126 s on one H100.", "dielectric-dependent r²SCAN hybrid single point of the host alone in the perfect supercell, with a search for lower electronic states, in our DFT code (576 atoms): 114 s on one H200."]}